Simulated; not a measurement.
{"step": "IrF6* + B* → IrF5* + BF*", "face": "Ir(211)", "about": "Part of a network of reactions for the thermal atomic layer deposition of Ir on itself. The slab was cut from the crystal at rev-vdW-DF2's lattice (a = 3.859 Å), and is 8.5 Å thick, with its lowest 50% of atoms held. It has (111) terraces three atoms wide, between (100) steps. In rev-vdW-DF2's tests of this slab with Cl, CO and an adatom, a finer k-mesh than the energies' moved an energy of adsorption by up to 0.008 eV (0.4%), a wider cell (where the site was the same) by 0.009 eV (0.5%), and more held layers by 0.02 eV (1.2%), where the percentages are of those energies' mean size.", "method": "Plane-wave PAW DFT in our DFT code. rev-vdW-DF2 made the structures and vibrations, from starts that learned potentials proposed, and r²SCAN+rVV10, optB88-vdW and RPBE are single points on those structures. optB88-vdW is close kin to rev-vdW-DF2, so their agreement shows little, and RPBE has no dispersion, so it binds large fragments too weakly. A star marks what is adsorbed. Each fragment is alone in its cell on a clean face, where a film that grows is crowded and rough. Energies are electronic, with no zero-point energy unless they say so. The slab is Ir72, with its lowest 36 atoms held, in a cell of 1.09 nm² by 25 Å, with a dipole correction. Its k-mesh is 2×2 shifted for structures and 3×3 shifted for energies, which are extrapolated from a Gaussian smearing of 0.2 eV. Each energy had a search for lower electronic states. rev-vdW-DF2's also tested for a magnet, and the other methods have spin only where it found one. Wavenumbers are with the slab held still, so by the reduced mass the stretch of a bond to one of its atoms is too low, by up to about half where that atom is much the lighter. Reactants and products are each at their lowest found, and apart, from runs that aren't among those timed here. For a metal complex that any cycle doses, a whole silane, H2, O2, O3 and N2O, that is only among the forms in which it lands from the gas. Atoms count as bonded within 1.22 times the sum of their covalent radii plus 0.1 Å, and hollows of different stacking aren't told apart.", "search": "The learned potential PET-MAD began 18 scans and 40 guesses with the bonds half made, and refined the lowest, which it also tried at 24 other places. Another learned potential climbed from 32 copies of the lowest tops. DFT tried 2 of the lowest paths, and a lower one may exist. Moves between sites and conformers are taken to be faster than the step. One calculator jumped between all these structures, which is the likely cause of any warning on its trajectory's energy.", "known_errors": ["Against 15 barriers of small molecules on Ru, Rh, Ir and NiAl, derived from measurements (three are those of functionals that match molecular beams, one of them RPBE), the mean absolute error was 0.41 eV (46% of the mean size) in rev-vdW-DF2, 0.50 (55%) in r²SCAN+rVV10, 0.35 (39%) in optB88-vdW and 0.16 (18%) in RPBE. On average rev-vdW-DF2 put the 7 from the gas 0.56 eV (77%) too low, the 5 splittings on the surface 0.29 eV (31%) too low and the 3 recombinations 0.28 eV (22%) too high. In rev-vdW-DF2, 29 differences between them of over 0.2 eV (0.87 on average) were 58% off, and 86% had the right sign. So rev-vdW-DF2 missed our pass mark (0.2 eV and 25%, with differences under 50% off and 85% right in sign). RPBE met it. Trends between faces are barely tested. No measured case had a halogen, a precursor or a large ligand, or was on Mo or a silicide.", "In all 26 whole reactions that were checked against tabulated enthalpies (of metal halides, carbonyls and RuO₄), all four methods put the way from the gaseous precursor to the film too far uphill, by a mean 1.6 to 1.9 eV a molecule (47% to 57% of the mean size). Their spread doesn't show this error, and how it's shared among the steps is unknown.", "A random 162 steps were searched again on PET-MAD alone, about three times as hard and from another seed. In rev-vdW-DF2 its top was over 0.1 eV lower (about 14% of a typical barrier) in 24, and that much higher in 11. Only 10 of the lower ones were converged saddles that lead to the products, and those were at most 0.5 eV lower.", "As a test of the program alone, VASP made r²SCAN+rVV10 single points on the same structures for 1099 steps of smaller fragments without spin. Its barriers differed from our DFT code's by a mean 0.004 eV (0.6% of their mean size), and by at most 0.03."], "outcome": "The top is a saddle that was converged on DFT's forces, with a negative curvature along its mode. DFT relaxations from its two sides gave the structures before and after it. Those could stop at 0.05 eV/Å, so either may be a shelf and no true minimum.", "top_above_the_reactants_eV": {"r²SCAN+rVV10": 1.04, "optB88-vdW": 0.83, "RPBE": 0.83}, "reaction_energy_eV": {"rev-vdW-DF2": -2.51, "r²SCAN+rVV10": -2.66, "optB88-vdW": -2.51, "RPBE": -2.08, "range": "0.58 eV, 24% of their mean size (0.15 eV without RPBE)", "signs": "agree"}, "rates": {"about": "By transition-state theory, at kT/h over the highest in free energy of the top and the two sides, with no tunnelling, diffusion or count of equivalent paths. Where two fragments meet, a constant is per site, and is to be multiplied by both coverages. The adsorbate's atoms vibrate harmonically on a rigid slab, with imaginary modes and those under 50 cm⁻¹ raised to that, which understates the entropy of what is loosely bound.", "°C": [200, 300, 400], "forward": {"rev-vdW-DF2_zero_point_change_to_the_top_eV": -0.01, "rev-vdW-DF2_prefactor_over_the_top_at_300_°C_per_s": "3.4e+12", "log10_rate_constant_per_s": {"rev-vdW-DF2": [3.6, 5.1, 6.3], "r²SCAN+rVV10": [1.6, 3.5, 4.9], "optB88-vdW": [3.8, 5.3, 6.4], "RPBE": [3.8, 5.3, 6.4], "range": [2.2, 1.8, 1.5], "range_without_RPBE": [2.2, 1.8, 1.5]}}, "backward": {"rev-vdW-DF2_zero_point_change_to_the_top_eV": 0.0, "rev-vdW-DF2_prefactor_over_the_top_at_300_°C_per_s": "3.8e+12", "log10_rate_constant_per_s": {"rev-vdW-DF2": [-23.2, -17.0, -12.6], "r²SCAN+rVV10": [-26.9, -20.0, -15.2], "optB88-vdW": [-23.0, -16.8, -12.5], "RPBE": [-18.4, -13.0, -9.2], "range": [8.5, 7.0, 6.0], "range_without_RPBE": [3.9, 3.2, 2.7]}}}, "in_rev-vdW-DF2": {"apart": {"IrF6*": "Ir to 1 Ir; F to 1 Ir (×3)", "B*": "B to 4 Ir", "IrF5*": "Ir to 2 Ir; F to 1 Ir (×3)", "BF*": "B to 4 Ir"}, "along_the_path": {"before": {"eV_against_the_top_on_the_structures_mesh": -0.03, "parting_Ir1–F4_Å": 2.0, "forming_F4–B8_Å": 3.22, "bonded": "Ir to 1 Ir; F to 1 Ir (×2); B to 4 Ir"}, "top": {"eV_against_the_top_on_the_structures_mesh": 0.0, "parting_Ir1–F4_Å": 2.01, "forming_F4–B8_Å": 2.52, "bonded": "Ir to 1 Ir; F to 1 Ir (×2); B to 5 Ir"}, "after": {"eV_against_the_top_on_the_structures_mesh": -2.49, "parting_Ir1–F4_Å": 3.81, "forming_F4–B8_Å": 1.33, "bonded": "Ir to 1 Ir; F to 1 Ir (×2); B to 4 Ir"}}, "at_the_top": {"bonds_to_the_slab_Å": {"Ir1–Ir(s)": [2.77], "F5–Ir(s)": [2.04], "F7–Ir(s)": [2.04], "B8–Ir(s)": [2.06, 2.09, 2.09, 2.1, 2.61]}, "own_bonds_Å": {"Ir1–F2": 1.9, "Ir1–F3": 1.89, "Ir1–F4": 2.01, "Ir1–F5": 2.08, "Ir1–F6": 1.87, "Ir1–F7": 2.08}, "bader_charge_e": -0.84, "bader_charges_e": {"Ir1": 1.99, "F2": -0.51, "F3": -0.49, "F4": -0.61, "F5": -0.54, "F6": -0.48, "F7": -0.57, "B8": 0.37}, "work_function_eV": {"clean": 5.53, "with_it": 7.25}, "d_band_centre_of_the_bonded_atoms_when_clean_eV": -2.15, "largest_move_of_a_slab_atom_Å": 0.18, "wavenumbers_cm-1": "43i 27 40 64 76 103 171 186 194 224 234 239 304 326 352 371 426 433 455 546 605 610 617 637", "structure_Å": "Ir1 0.00 0.00 2.63; F2 1.55 -0.84 3.32; F3 -1.10 -0.59 4.04; F4 1.32 0.93 1.43; F5 -0.45 -1.95 2.07; F6 0.24 1.64 3.50; F7 -1.75 0.90 1.97; B8 1.90 -1.01 -0.07; Ir(s) -0.17 -1.27 0.17; Ir(s) -2.27 0.46 0.04; Ir(s) 0.94 -2.11 -2.24; Ir(s) 1.31 0.53 -1.36; Ir(s) 3.51 -1.23 -1.33; Ir(s) 2.03 -3.10 0.06"}}, "run_times": ["a search for a fragment's poses with the learned potential PET-MAD (79 atoms): 738 s on 16 vCPUs (AMD EPYC).", "a search for a step's saddles with the learned potential PET-MAD (80 atoms): 2,062 s on 16 vCPUs (AMD EPYC).", "rev-vdW-DF2 search for a saddle and its ends in our DFT code, with the learned potential PET-MAD choosing the steps, 2 runs (80 atoms): 1,237 to 1,366 s each on 16 vCPUs (Intel Xeon).", "rev-vdW-DF2 relaxation of a slab in our DFT code (72 atoms): 37 s on 16 vCPUs (AMD EPYC).", "rev-vdW-DF2 single point on a slab in our DFT code, with a search for lower electronic states, 3 runs (72 to 80 atoms): 23 to 601 s each on 16 vCPUs (AMD EPYC).", "r²SCAN+rVV10 single point on a slab in our DFT code, with a search for lower electronic states, 2 runs (72 to 80 atoms): 120 to 741 s each on 16 vCPUs (AMD EPYC, Intel Xeon).", "optB88-vdW single point on a slab in our DFT code, with a search for lower electronic states, 2 runs (72 to 80 atoms): 48 to 121 s each on 16 vCPUs (AMD EPYC, Intel Xeon).", "RPBE single point on a slab in our DFT code, with a search for lower electronic states, 2 runs (72 to 80 atoms): 37 to 216 s each on 16 vCPUs (AMD EPYC, Intel Xeon).", "searches for saddles and their ends with a learned potential, and not DFT (80 atoms): 36 s on one shared H100.", "rev-vdW-DF2 force constants of an adsorbate by finite differences in our DFT code, 2 runs (80 atoms): 360 to 786 s each on 16 vCPUs (AMD EPYC, Intel Xeon)."]}